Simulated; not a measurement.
{"formula": "BiRuSe", "space_group": "P2_1/c", "property": "doping limits", "method": {"name": "r²SCAN supercells of the charged native defects, at one k-point, corrected for their size, and set against HSE06's band edges", "program": "VASP 6.6.1, with our DFT code for the band edges and the permittivity, and pydefect 0.10.1 for the correction", "known_error": "Where two crystals' limits differed by 0.75 eV or more, the one with the lower value had reached the higher measured carrier density in 26 of 26 p-type pairs, mostly against three oxides, and 36 of 47 n-type ones, and in wide gaps the limits can be too hopeful by 0.7 eV or more."}, "notes": ["The limits are from vacancies of Bi, Ru and Se; interstitial Bi, Ru and Se; the antisites Bi on Ru, Bi on Se, Ru on Bi, Ru on Se, Se on Bi and Se on Ru. Net charges are in brackets, with any spin. The elements' usual charges are no guide here, so each is taken with its electrons paired at growing charges of both signs, up to one that is too great for it, and beyond 4 only as far as its ions' full charges lead. Unpaired electrons are tried where one of those states has a level for them. A listed state needn't be the defect's stable one anywhere in the gap, and at a high charge may include carriers that the host traps beside it. A defect that rebuilds its bonds in a way that wasn't calculated may cost less, which would make a limit too hopeful. The supercell has 48 atoms, and its images lie 9.7 Å apart. There, at one mean-value k-point, away from Γ, VASP relaxed 154 defect structures with PBEsol, and then, with r²SCAN, each defect's best at each charge that it held. A relaxation stops, often at its first step in the second functional, once it is predicted to gain under 4 meV more in the first or 8 meV in the second, and that gain is counted. One that runs out of steps may have up to 50 meV left. The size correction (after Kumagai and Oba) uses a static permittivity of 35 to 39 by axis.", "A limit is the Fermi level at which the first of these native defects costs nothing, and says nothing of whether a dopant dissolves or is shallow.", "The remaining notes are on the crystal's structure and ground state.", "Without spin–orbit coupling, the gap in r²SCAN of a compound of Pb, Bi or Po can be far wider than the real one, as it is in PbTe and Bi₂Te₃."], "structure": {"cell": {"a": 6.55, "b": 6.444, "c": 6.568, "beta": 113.34}, "sites": [["Bi", "4e", 0.145, 0.1375, 0.3749], ["Ru", "4e", 0.2966, 0.5123, 0.3024], ["Se", "4e", 0.3524, 0.6356, 0.6761]], "relaxed_in": "r²SCAN", "starting_structure": "a calculated one, made by putting other elements into a structure from the Materials Project or the Crystallography Open Database and relaxing it with the learned potential PET-OMat"}, "values": {"host_band_gap_eV": 0.94, "p_type_limit_above_valence_band_eV": -0.11, "n_type_limit_below_conduction_band_eV": -0.59, "growth_for_these_limits": "the best for each doping"}, "ground_state": {"method": "r²SCAN", "program": "our DFT code", "energy_above_hull_meV_per_atom": 0, "magnetic_order": "none"}, "notes_on_the_results": {"notes": ["Aligned by the mean electrostatic potential, HSE06's valence-band top lies 0.33 eV below r²SCAN's, and its conduction-band bottom 0.13 eV above r²SCAN's, whose gap is 0.49 eV with the supercell's settings. These values leave out spin–orbit coupling, which narrows the ground state's gap by 0.05 eV. The chemical potentials are bounded by the crystal's competing phases, calculated in our DFT code with r²SCAN at 0 K. Any lower form of its own formula is ignored.", "p-type limit: −0.11 eV, counted from the valence-band top into the gap, and so inside the band. Only with the Fermi level there would Se on Bi (+) cost nothing. By HSE06's edges that is too near the edge to tell whether p-type doping is hindered. This is in the growth that favours p-type doping most, with chemical potentials, counted from the elements at 0 K, of 0.00 eV for Bi, 0.00 eV for Ru and −0.90 eV for Se, in equilibrium with elemental Bi and elemental Ru.", "In that growth, with the Fermi level at the valence-band top, the formation energies, in the order in which the donors would pin it, are 0.11 eV for Se on Bi (+), 1.36 eV for interstitial Ru (4+, spin 1), 1.11 eV for interstitial Ru (3+, spin 1/2), 2.00 eV for interstitial Ru (5+, spin 1/2), 2.28 eV for Se on Ru (4+), 1.79 eV for Se on Ru (3+, spin 1/2), 2.45 eV for Bi on Ru (4+, spin 1/2), 1.95 eV for Ru on Bi (3+), 2.01 eV for Bi on Ru (3+, spin 1), 3.51 eV for interstitial Bi (5+), 1.42 eV for interstitial Ru (2+), 1.67 eV for the Ru vacancy (2+), 3.52 eV for interstitial Se (4+), 2.10 eV for Se on Ru (2+), 2.34 eV for Bi on Ru (2+, spin 1/2), 2.47 eV for Ru on Bi (2+, spin 1/2), 3.77 eV for interstitial Se (3+, spin 1/2), 4.09 eV for interstitial Bi (3+), 3.05 eV for Ru on Se (2+), 3.17 eV for the Se vacancy (2+), 3.45 eV for interstitial Se (2+), 2.06 eV for interstitial Ru (+, spin 1/2), 2.31 eV for Ru on Bi (+, spin 1), 2.64 eV for Ru on Se (+, spin 1/2), 2.73 eV for the Se vacancy (+, spin 1/2), 2.82 eV for Bi on Ru (+), 2.84 eV for Se on Ru (+, spin 1/2), 2.92 eV for the Bi vacancy (+) and 5.08 eV for interstitial Bi (+). Where a defect costs more at a greater charge, by these energies it never takes that charge with the Fermi level in the gap. Se on Bi (+) has 3 Ru at 2.58 to 2.69 Å and 1 Se at 2.87 Å, where Bi had 3 Ru at 2.72 to 2.78 Å and 1 Se at 2.84 Å.", "n-type limit: −0.59 eV, counted from the conduction-band bottom into the gap, and so inside the band. Only with the Fermi level there would the Ru vacancy (2−) and Bi on Se (−) cost nothing. This is in the growth that favours n-type doping most, with chemical potentials, counted from the elements at 0 K, of −0.05 eV for Bi, −0.13 eV for Ru and −0.72 eV for Se, in equilibrium with solid RuSe₂ from the Materials Project.", "In that growth, with the Fermi level at the conduction-band bottom, the formation energies, in the order in which the acceptors would pin it, are 1.18 eV for the Ru vacancy (2−), 0.59 eV for Bi on Se (−), 2.84 eV for the Bi vacancy (3−), 2.48 eV for the Bi vacancy (2−, spin 1/2), 2.55 eV for the Se vacancy (2−), 1.42 eV for the Ru vacancy (−, spin 1/2), 3.10 eV for Ru on Se (2−), 2.35 eV for the Bi vacancy (−), 2.79 eV for Ru on Bi (−), 2.83 eV for the Se vacancy (−, spin 1/2), 3.23 eV for Ru on Se (−, spin 1/2) and 3.51 eV for Bi on Ru (−). Where a defect costs more at a greater charge, by these energies it never takes that charge with the Fermi level in the gap. Around the Ru vacancy (2−), its 3 nearest Se (at first 2.44 to 2.49 Å away) move about 0.05 Å inwards, its 3 nearest Bi (at first 2.72 to 2.78 Å away) move about 0.05 Å inwards, and its nearest Ru (at first 2.90 Å away) moves about 0.05 Å outwards.", "The Bi vacancy (3+), the Bi vacancy (2+), the Ru vacancy (4+), the Ru vacancy (3+), the Se vacancy (4+), the Se vacancy (3+), interstitial Bi (4+), Bi on Se (+), Ru on Se (4+), Ru on Se (3+), Se on Bi (3+) and Se on Bi (2+) are left out, since each doesn't hold that charge here, and takes electrons from the valence band or from distant atoms. The Bi vacancy (5−), the Bi vacancy (4−), the Ru vacancy (4−), the Ru vacancy (3−), the Se vacancy (4−), the Se vacancy (3−), interstitial Bi (−), interstitial Ru (2−), interstitial Ru (−), interstitial Se (2−), interstitial Se (−), Bi on Ru (3−), Bi on Ru (2−), Bi on Se (3−), Bi on Se (2−), Ru on Bi (3−), Ru on Bi (2−), Ru on Se (4−), Ru on Se (3−), Se on Bi (−), Se on Ru (2−) and Se on Ru (−) are left out, since each doesn't hold that charge here, and gives electrons to the conduction band or to distant atoms. Whether a defect holds a charge was tested only in PBEsol or r²SCAN, so a state that is left out might be held with the Fermi level between r²SCAN's band edge and HSE06's. Both limits lie beyond r²SCAN's own band edges, so such a state could pin the Fermi level sooner. A hole or an electron in a wide orbital that is made of a band's own states is taken to move with that band's edge from r²SCAN to HSE06. The formation energies above include that change, which is 0.66 eV for the Bi vacancy (+), 0.66 eV for the Ru vacancy (2+), 0.66 eV for the Se vacancy (2+), 0.33 eV for interstitial Ru (4+, spin 1), 0.99 eV for interstitial Ru (5+, spin 1/2), 0.66 eV for Bi on Ru (4+, spin 1/2), 0.33 eV for Ru on Bi (2+, spin 1/2), 0.66 eV for Ru on Se (2+), 0.66 eV for Se on Ru (4+), 0.13 eV for Se on Ru (+, spin 1/2), 0.50 eV for the Bi vacancy (3−), 0.25 eV for the Bi vacancy (2−, spin 1/2), 0.25 eV for Bi on Ru (−) and 0.13 eV for Ru on Se (−, spin 1/2)."]}, "run_times": {"this_property": ["Our DFT code, r²SCAN single point (12 atoms, 40 k-points): 11 s on 4 vCPUs (AMD EPYC).", "Our DFT code, HSE06 single point with band energies (12 atoms, 64 k-points, bands at 6 k-points): 3.3 min on 16 vCPUs (AMD EPYC).", "Our DFT code, HSE06 single point (12 atoms, 64 k-points): 2.4 min on 16 vCPUs (AMD EPYC).", "Our DFT code, r²SCAN single point with band energies (12 atoms, 80 k-points, bands at 4 k-points): 16 s on 4 vCPUs (AMD EPYC).", "Our DFT code, r²SCAN DFPT Γ-point phonons, permittivity and Born charges with their ground state (12 atoms, 150 k-points, further k-points of its own for the field's response): 4.4 min on 16 vCPUs (AMD EPYC).", "pydefect, finite-size charge corrections, 205 runs: 1 to 3 s each on 4 vCPUs (AMD EPYC), summing to 7.4 min.", "Its runs, timed or not, include those on the perfect crystal, and any on an element, but not those behind its hull of competing phases."]}}